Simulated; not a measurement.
{"formula": "Cu2Ga2Se3S", "space_group": "C2", "property": "band gap under pressure", "method": {"name": "r²SCAN, from cells of slightly less and more volume with the shape and atoms relaxed, at 0 K", "program": "dft", "known_error": "In our tests of r²SCAN on nine mostly stiff crystals without moments, the gap's dE/d ln V was on average 1.0 eV from the measured one and its dE/dP 7 meV per GPa, though a soft crystal's error per GPa can be many times that."}, "notes": ["The remaining notes are on the crystal's structure and ground state.", "r²SCAN puts Cu's and Ag's filled d levels too high, so such a compound's gap is typically 0.6 to 1.1 eV too narrow, and can close."], "values": {"gap_slope_with_pressure_meV_per_GPa": 64.0, "gap_slope_with_log_volume_eV": -4.7, "least_direct_gap_slope_with_log_volume_eV": -4.7, "hydrostatic_bulk_modulus_GPa": 73.4}, "structure": {"cell": {"a": 12.236, "b": 5.542, "c": 5.526, "beta": 116.52}, "sites": [["Cu", "4c", 0.1178, 0, 0.8518], ["Ga", "4c", 0.1232, 0.4804, 0.3787], ["Se", "2a", 0, 0.7396, 0], ["Se", "4c", 0.2502, 0.735, 0.7567], ["S", "2b", 0, 0.241, 0.5]], "relaxed_in": "r²SCAN", "starting_structure": "a calculated one from the Open Quantum Materials Database"}, "ground_state": {"method": "r²SCAN", "program": "dft", "energy_above_hull_meV_per_atom": 4, "band_gap_eV": 0.73, "magnetic_order": "none"}, "notes_on_the_results": {"notes": ["With 2% less and more volume (steps of 0.02 in ln V), and the shape and atoms relaxed, the pressure changes by +1.54 and −1.40 GPa, which is a bulk modulus of 73.4 GPa. Each 1% of volume changes a by 0.33%, b by 0.33% and c by 0.34%, and the angles too.", "The r²SCAN gap changes by +96 meV when squeezed and by −92 meV when stretched, so dE/d ln V is −4.70 eV and dE/dP is 64.0 meV per GPa.", "The gap stays direct, so the least direct gap has nearly the same slope."]}, "run_times": {"this_property": ["r²SCAN relaxation in a fixed cell, 7 runs (8 atoms, 245 k-points): from 13 s (2 steps) to 80 s (5 steps) on 16 vCPUs (AMD EPYC), summing to 4.2 min.", "r²SCAN single point with band energies, 3 runs (8 atoms, 128 k-points, bands at 76 k-points): 18 to 19 s each on 4 vCPUs (AMD EPYC), summing to 56 s.", "Together these used 71 vCPU-minutes."]}}